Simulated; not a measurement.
{"formula": "C12H12ClCuN4O4S4", "space_group": "P-1", "property": "spin–orbit splittings at the band edges", "method": {"name": "r²SCAN with spin–orbit coupling", "program": "dft", "known_error": "In our tests on 11 semiconductors with no atom heavier than tellurium, r²SCAN's split-off energies were typically 5% under the measured ones (in Carrier and Wei, arXiv:cond-mat/0403409), while its gaps are usually too narrow, and its spin splittings have had only one test against measurement (Sakano et al., arXiv:1205.3005)."}, "notes": ["The bands, and so the gap, were made self-consistent with spin–orbit coupling, with no atom moved.", "The crystal has an inversion, which with time reversal keeps every level twofold, so no band's spins are split.", "Coordinates of k are in the reciprocal axes of the conventional cell.", "The remaining notes are on the crystal's structure and ground state.", "r²SCAN+rVV10 puts Cu's and Ag's filled d levels too high, so such a compound's gap is typically 0.6 to 1.1 eV too narrow, and can close."], "structure": {"cell": {"a": 7.433, "b": 7.532, "c": 16.018, "alpha": 95.82, "beta": 90.6, "gamma": 91.38}, "sites": [["Cu", "2i", 0.2087, 0.2487, 0.2531], ["C", "2i", 0.1255, 0.7582, 0.8626], ["C", "2i", 0.1741, 0.7594, 0.1509], ["C", "2i", 0.186, 0.9259, 0.3561], ["C", "2i", 0.2141, 0.6111, 0.3621], ["C", "2i", 0.2083, 0.7836, 0.4053], ["C", "2i", 0.215, 0.8098, 0.4931], ["C", "2i", 0.2622, 0.7035, 0.6538], ["C", "2i", 0.3164, 0.1773, 0.4945], ["C", "2i", 0.2952, 0.7763, 0.9031], ["C", "2i", 0.3111, 0.788, 0.9905], ["C", "2i", 0.3282, 0.3233, 0.0169], ["C", "2i", 0.4442, 0.7857, 0.8502], ["O", "2i", 0.1665, 0.2958, 0.6863], ["O", "2i", 0.2257, 0.0977, 0.7888], ["O", "2i", 0.3016, 0.4054, 0.816], ["O", "2i", 0.4668, 0.2221, 0.7162], ["N", "2i", -0.0108, 0.7437, 0.8264], ["N", "2i", 0.1679, 0.045, 0.3165], ["N", "2i", 0.2189, 0.4705, 0.3254], ["N", "2i", 0.4322, 0.2084, 0.1931], ["H", "2i", 0.0493, 0.7779, 0.1853], ["H", "2i", 0.1673, 0.7996, 0.6814], ["H", "2i", 0.2146, 0.6209, 0.1483], ["H", "2i", 0.2109, 0.2397, 0.4612], ["H", "2i", 0.2399, 0.3804, 0.9724], ["H", "2i", 0.278, 0.8488, 0.1807], ["H", "2i", 0.2562, 0.5837, 0.6864], ["H", "2i", 0.3787, 0.2739, 0.5421], ["H", "2i", 0.2533, 0.2284, 0.0507], ["H", "2i", 0.3899, 0.4292, 0.0599], ["H", "2i", 0.3983, 0.7611, 0.6564], ["H", "2i", 0.4179, 0.1226, 0.4513], ["S", "2i", 0.1156, 0.8172, 0.0478], ["S", "2i", 0.199, 0.6231, 0.5475], ["S", "2i", 0.2292, 1.0078, 0.5559], ["S", "2i", 0.5034, 0.7824, 0.0497], ["Cl", "2i", 0.2914, 0.2546, 0.7519]], "relaxed_in": "r²SCAN+rVV10", "starting_structure": "a measured one from the Crystallography Open Database"}, "values": {"r²SCAN_gap_without_the_coupling_eV": 2.17, "r²SCAN_gap_with_the_coupling_eV": 2.14, "valence_top_at": "near k = (0.08, 0, 0.17)", "conduction_bottom_at": "zone-boundary point k = (0, 0.5, 0)", "valence_spin_splitting_meV": 0, "valence_spin_splitting_coefficient_α_eV_Å": 0, "conduction_spin_splitting_meV": 0, "conduction_spin_splitting_coefficient_α_eV_Å": 0}, "ground_state": {"method": "r²SCAN+rVV10", "program": "dft", "energy_above_hull_meV_per_atom": 544, "magnetic_order": "none"}, "notes_on_the_results": {"notes": ["Without the coupling, neither edge is a threefold level that lies clear of the other bands, so no split-off energy is given.", "The remaining notes are on the crystal's structure and ground state.", "Its volume ends 7% smaller than in the measured structure from which it began. The calculation leaves out thermal and zero-point expansion."]}, "run_times": {"this_property": ["r²SCAN single point, 2 runs (76 atoms): 14 s (12 k-points) and 25 s (50 k-points) on 16 vCPUs (AMD EPYC).", "r²SCAN single point with band energies, 3 runs (76 atoms, 12 k-points): from 21 s (bands at 30 k-points) to 31 s (bands at 56 k-points) on 16 vCPUs (AMD EPYC), summing to 79 s.", "r²SCAN+SOC single point with band energies (76 atoms, 12 k-points, with a search for the band edges over many further k-points): 44 s on 16 vCPUs (AMD EPYC).", "Together these used 43 vCPU-minutes."]}}